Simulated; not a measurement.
{"formula": "Ag2SeF6", "space_group": "C2/m", "property": "effective masses", "method": {"name": "r²SCAN without spin–orbit coupling or phonons, as the bare bands' conductivity masses, averaged over each edge's carriers at 300 K", "program": "The DFT code and BoltzTraP2 26.3.1", "known_error": "In our tests against HSE06 with spin–orbit coupling, r²SCAN's mean masses were 8% off for the electrons of 12 semiconductors and 13% off for the holes of nine, which were mostly too light."}, "notes": ["A carrier's mass is the harmonic mean over directions.", "The distance to the next band is the least at one k-point, among the states within 0.1 eV of the edge.", "Coordinates of k are in the reciprocal axes of the conventional cell.", "The remaining notes are on the crystal's structure and ground state.", "r²SCAN puts Cu's and Ag's filled d levels too high, so such a compound's gap is typically 1 to 2 eV too narrow, and can close."], "structure": {"cell": {"a": 6.747, "b": 7.323, "c": 5.803, "beta": 113.77}, "sites": [["Ag", "4i", 0.3525, 0, 0.6293], ["Se", "2a", 0, 0, 0], ["F", "4i", 0.2938, 0, 0.0199], ["F", "8j", 0.0867, 0.1786, 0.2724]], "relaxed_in": "r²SCAN", "starting_structure": "a calculated one from the Alexandria database"}, "values": {"electron_mass_mₑ": 1.3, "electron_masses_by_direction_mₑ": {"along b": 0.79, "at 2° from c": 1.5, "at 2° from the normal to the bc plane": 2.6}, "electron_density_of_states_mass_mₑ": 1.4, "effective_density_of_conduction_states_at_300_K_per_cm3": 4.2e+19, "conduction_bottom_at": "zone-boundary point k = (0, 0, 0.5)", "distance_to_the_next_conduction_band_eV": 0.77, "hole_mass_mₑ": 1.8, "hole_masses_by_direction_mₑ": {"along b": 1.1, "at 10° from a": 2.6, "at 10° from the normal to the ab plane": 3.1}, "hole_density_of_states_mass_mₑ": 2.0, "effective_density_of_valence_states_at_300_K_per_cm3": 7.1e+19, "valence_top_at": "zone-boundary point k = (1, 0, −0.5)", "distance_to_the_next_valence_band_eV": 0.62}, "ground_state": {"method": "r²SCAN", "program": "dft", "energy_above_hull_meV_per_atom": 56, "magnetic_order": "none"}, "run_times": {"this_property": ["r²SCAN single point with band energies (9 atoms, 100 k-points, bands at 114 k-points): 14 s on 4 vCPUs (AMD EPYC).", "r²SCAN single point with band energies, 4 runs (9 atoms, 100 k-points): from 6 s to 12 s (both of those: bands at 320 k-points) on 16 vCPUs (AMD EPYC), summing to 37 s.", "BoltzTraP2, band interpolation and Boltzmann transport (9 atoms, 2 bands, 635 irreducible k-points): 8 s on 4 vCPUs (AMD EPYC).", "Together these used 11 vCPU-minutes."]}}